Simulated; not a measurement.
{"formula": "LiNO3", "space_group": "R-3c", "property": "relaxed structure and ground state", "method": {"name": "r²SCAN", "program": "VASP 6.6.1", "in_general": "The crystal is relaxed with density functional theory in VASP, a plane-wave PAW code, using r²SCAN, a meta-GGA functional, with spin. DFT starts from a learned potential's guess (PET-MAD or PET-OMat) where that lies near the starting structure, and from the starting structure too where the guess goes far. A few collinear magnetic orders are tried wherever a moment survives, and the relaxation keeps the starting symmetry unless such an order lowers it. All this is at 0 K, for perfectly ordered crystals, without zero-point energy, spin–orbit coupling, a Hubbard U or long-range dispersion forces. VASP gives the energies, forces and stresses, and our own optimiser moves the atoms and the cell, with the stress corrected for the finite cutoff."}, "structure": {"cell": {"a": 4.679, "c": 14.991}, "sites": [["Li", "6b", 0, 0, 0], ["N", "6a", 0, 0, 0.25], ["O", "18e", 0.2673, 0, 0.25]], "relaxed_in": "r²SCAN", "starting_structure": "a calculated one from the Materials Project", "before_relaxation": {"space_group": "R-3c", "cell": {"a": 4.655, "c": 14.836}, "sites": [["Li", "6b", 0, 0, 0], ["N", "6a", 0, 0, 0.25], ["O", "18e", 0.2702, 0, 0.25]]}}, "values": {"volume_Å3_per_atom": 9.48, "density_g_per_cm3": 2.42, "formation_energy_eV_per_atom": -1.029, "cohesive_energy_eV_per_atom": 3.98, "band_gap_eV": 3.65, "least_direct_gap_eV": 4.02, "magnetic_order": "none"}, "notes_on_the_results": {"notes": ["Relaxed LiNO₃: space group R-3c, 10 atoms in the primitive cell, 9.48 Å³ per atom, 2.42 g/cm³", "Neighbours: Li has 6 O at 2.14 Å [LiO₆ octahedron]. N has 3 O at 1.25 Å. O has 1 N at 1.25 Å and 2 Li at 2.14 Å. The shortest Li–Li distance is 3.68 Å.", "Formation energy: −1.029 eV per atom, from bcc Li (space group Im-3m), N₂ molecules and O₂ molecules.", "Cohesive energy: 3.98 eV per atom, from free atoms. The elements' own are Li 1.58, N 4.78, O 2.81.", "Magnetism: no moments survive from a start with parallel spins.", "Band gap (r²SCAN): 3.65 eV, indirect, from a point near k = (0.24, 0.38, 1) to a point near k = (0, 0, 0.69). The least direct gap is 4.02 eV, at the zone-boundary point k = (0, 0.5, 1). Here k is in the reciprocal axes of the conventional cell."]}, "run_times": {"this_calculation": ["VASP, r²SCAN single point, 2 runs (10 atoms): 76 s (200 k-points) and 1.7 min (4×4×4 k-mesh, spin-polarised, light settings) on 4 vCPUs (AMD EPYC).", "The learned potential PET-OMat, finite-difference Hessian to precondition DFT's relaxation (10 atoms): 9 s on 4 vCPUs (AMD EPYC).", "VASP, r²SCAN relaxation (10 atoms, 4×4×4 k-mesh, 3 steps): 2.4 min on 4 vCPUs (AMD EPYC).", "VASP, r²SCAN single point with band energies (10 atoms, 108 k-points, bands at 154 k-points): 4.4 min on 4 vCPUs (AMD EPYC).", "Together these used 40 vCPU-minutes."]}}